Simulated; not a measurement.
{"formula": "BaAg5Se4", "space_group": "Immm", "property": "orbital make-up of the electronic states", "method": {"name": "r²SCAN+rVV10, with Löwdin's projections of the states", "program": "our DFT code", "known_error": "In our tests on 61 crystals, our DFT code and VASP agreed within 0.05 eV on a centre and 1 point on a share nine times in ten, but another choice of orbitals often changes a share by 10 to 60% of itself, and typically moves a centre by 0.1 eV, or by 0.3 for an early metal's d and 0.7 for a metal's p."}, "notes": ["Our DFT code projects the states on free atoms' orbitals, made orthogonal by Löwdin's method, and our own script averages over energy, so counts and shares are approximate.", "A shell's centre is the mean energy of the middle 80% of its filled states, over all its element's atoms, and its marks are the means around their 10% and 90% points. Its count includes its share of the bonds, so a formally empty shell has one too.", "Energies are from the Fermi level, and states are counted down to −12 eV, or −17 for Ba 5p and Se 4p. A shell may have gaps between its marks, so its centre is a mean and needn't be a level. Weight in a distant band can pull a mark far out, and the centre too.", "Densities of states are of both spins, and are converged to about 5%, except beside narrow peaks and in dips. Those at the Fermi level are averaged over about 0.1 eV, so beside a steep edge they take in its tail.", "The rest of the states lies in shells that aren't named, such as most elements' outer s, or in no orbital, as between the atoms. Most metals' empty p shells aren't projected on, so their neighbours' counts and shares take in part of that weight.", "The empty d shell of Ba is projected on for the shares, and not for the counts.", "The d shell of Ba is wide enough to take in part of the neighbours' states, so its weight at the Fermi level can be too high.", "These states are calculated without spin–orbit coupling, which would split Ba 5p and Se 4p."], "structure": {"cell": {"a": 4.242, "b": 8.012, "c": 14.261}, "sites": [["Ag", "2a", 0, 0, 0], ["Ag", "8l", 0, 0.2019, 0.32], ["Ba", "2d", 0.5, 0, 0.5], ["Se", "4h", 0, 0.2937, 0.5], ["Se", "4j", 0.5, 0, 0.2708]], "relaxed_in": "r²SCAN+rVV10", "starting_structure": "a calculated one from the Alexandria database"}, "values": {"filled_shells": {"Ag 4d": {"electrons_per_atom": 9.8, "centre_eV": -3.84, "lower_mark_eV": -4.9, "upper_mark_eV": -2.3}, "Ba 5p": {"electrons_per_atom": 6.0, "centre_eV": -12.69, "lower_mark_eV": -13.8, "upper_mark_eV": -11.7}, "Se 4p": {"electrons_per_atom": 5.0, "centre_eV": -2.78, "lower_mark_eV": -5.2, "upper_mark_eV": -0.5}}, "states_at_the_fermi_level_per_eV_per_atom": 0.4, "mean_states_per_eV_per_atom_in_ranges_from_the_fermi_level": {"−1.5 to 0 eV": 0.63, "−0.3 to 0 eV": 0.57, "0 to 0.3 eV": 0.3, "0 to 1.5 eV": 0.078}, "shares_at_the_fermi_level_percent": {"Se 4p": 68, "Ag 4d": 22, "Ba 5d": 3, "the rest": 7}, "states_at_the_fermi_level_per_eV_per_atom_of_its_element": {"Ag 4d": 0.18, "Ba 5d": 0.14, "Se 4p": 0.68}}, "ground_state": {"method": "r²SCAN+rVV10", "program": "our DFT code", "energy_above_hull_meV_per_atom": 97, "magnetic_order": "none"}, "notes_on_the_results": {"notes": ["Within 1.5 eV of the Fermi level the density of states, per eV and atom and averaged over about 0.1 eV, is highest (0.83) at −1.40 eV. Within 1.5 eV of the Fermi level it is lowest (0.004) at +0.60 eV."]}, "run_times": {"this_property": ["Our DFT code, r²SCAN+rVV10 single point with density of states, 2 runs (10 atoms, 9×9×9 k-mesh, 16×16×16 k-mesh for the density of states): 95 s to 1.8 min each on 16 vCPUs (Intel Xeon).", "Of these, the runs added for the analysis of the shells (methods run: r²SCAN+rVV10) used 25 vCPU-minutes.", "Of these, the runs added for the analysis of the Fermi level (methods run: r²SCAN+rVV10) used 29 vCPU-minutes.", "A calculation may also rest on runs that weren't added for it."]}}